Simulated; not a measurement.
{"reaction": "TaEt5 + H2S → TaEt4(SH) + C2H6", "what": "Exchange of Et in pentaethyltantalum with H2S, in the gas", "ligands": {"Et": "ethyl", "SH": "sulfanyl"}, "about": "Each species is calculated as one uncharged molecule in vacuum, in its lowest form found, whatever its form in a real solid, liquid or vapour. Molecules are chosen to fill series, and some have never been made.", "series": ["Exchange of X in TaX5 with H2S, in the gas", "Exchange of Et in TaEt5 with a co-reactant, in the gas"], "method": {"program": "The DFT code, in Gaussian basis sets, with all electrons and scalar relativity (X2C).", "structures": "Shapes, conformers and spins were searched with the learned potential OrbMol-v2. The lowest few of each spin were then relaxed in PBE0-D3(BJ), which also gave the harmonic vibrations. That used x2c-TZVPPall on C and H, and the energies' basis on other atoms.", "energies": "Single points on those structures, each with a search for lower electronic states, in x2c-TZVPPall (quadruple zeta from K on) with added diffuse functions, and with no counterpoise correction. Open shells are unrestricted, and so is a singlet where that lowers it. Each species has the spin that is lowest in ωB97M-V, which is the main method. ωB97M(2) is a double hybrid.", "CCSD(T)": "On restricted Hartree–Fock orbitals, in x2c-TZVPPall, plus MP2's change on going to x2c-QZVPPall with added diffuse functions. Hf to Hg instead have cc-pwCVTZ-PP and cc-pwCVQZ-PP, with core potentials. The valence is correlated, with any shells just under it, and the rest is frozen. It isn't extrapolated to a complete basis.", "thermal_terms": "An ideal gas at 1 bar, of rigid rotors with PBE0-D3(BJ)'s unscaled harmonic vibrations. The entropy of modes under about 100 cm⁻¹ is damped by Grimme's formula. Only one conformer counts, so entropies and free energies of floppy molecules are rough. All the methods share these terms, and the spin–orbit shift.", "charges_and_bond_orders": "Intrinsic charges and spin populations come from the DFT code's own form of intrinsic atomic orbitals, and bond orders are Wiberg–Mayer indices in similar orbitals.", "spin_orbit_coupling": "Its shift is that of self-consistent two-component PBE0, in a triple-zeta basis with spin–orbit core potentials on heavy atoms. A light degenerate radical has its first-order lowering instead, and a free F, Cl or Br atom has its hydride's shift plus that lowering (an atom's from the DFT code's built-in PBE atom)."}, "check_against_measurements": "This reaction counts as unchecked, as the check had too few cases like it. On 30 measured exchange enthalpies (nearly all the mean, per ligand, of replacing all of a centre's halides, methyls or hydrides with HF or water), ωB97M-V is off by a mean of 5 kJ/mol (11%), and passes the marks that were set beforehand.", "check_of_the_search": "Of 139 random reactions that were searched again, with 2.5 times the effort and other random starts, 0 of 263 species and 2 of 32 saddles came out over 4 kJ/mol lower. The largest fall in a barrier was 41 kJ/mol (13%). The reaction enthalpies moved by a mean of 0.1 kJ/mol (0.04%). That leaves out 1 whose repeat hadn't ended.", "products_less_reactants": {"enthalpy_at_298_K_kJ_per_mol": {"ωB97M-V": -130.2, "PBE0-D3(BJ)": -137.0, "r²SCAN-D4": -136.1, "ωB97M(2)": -136.0, "CCSD(T)": -133.9}, "agreement": "The 5 values agree on its sign. They span 7 kJ/mol, or 5% of ωB97M-V's.", "its_parts_kJ_per_mol": {"ωB97M-V electronic energy": -141.3, "spin–orbit shift": 0.4, "PBE0-D3(BJ) zero-point energy": 13.5, "heating to 298 K": -2.9}, "PBE0-D3(BJ)_entropy_at_298_K_J_per_mol_K": -8, "ωB97M-V_Gibbs_energy_at_1_bar_kJ_per_mol": {"298 K": -128, "500 K": -127, "700 K": -125}, "D3(BJ)_dispersion's_part_of_PBE0's_value_kJ_per_mol": 3.4}, "barrier": {"path": "One step, in the reactant's spin, in which one molecule of the co-reactant binds to the centre, and passes a hydrogen to the leaving ligand's donor atom. No other mechanism was searched, and one may be faster. Any complex of the two reactants isn't calculated here. Where a Lewis acid meets a base such as NH3 or H2O, the barrier from their complex can be higher by 100 kJ/mol or more.", "search": "It's the lowest found in 48 tries with the learned potential OrbMol-v2, refined in PBE0-D3(BJ). It was followed downhill to both sides in PBE0-D3(BJ) too.", "check_against_measurements": "This kind of step is unchecked, as the check had no such case. A check on 9 measured activation energies (of β-hydride elimination from alkyls of B, Al and Ga, and of the decay of SiH4, Si2H6 and GeH4) missed its marks, as only 5 gave a saddle in PBE0. With ωB97M-V added for such saddles, 9 of the same cases give one, and ωB97M-V is off by a mean of 10 kJ/mol (6.3%), and most on Si2H6, whose saddle lies under its products. Its changes between like molecules are 83% off, and too few are clear for a verdict.", "from_the_separate_reactants_to_the_saddle_without_tunnelling": {"enthalpy_at_298_K_kJ_per_mol": {"ωB97M-V": 25.2, "PBE0-D3(BJ)": 14.9, "r²SCAN-D4": 15.9, "ωB97M(2)": 21.9, "CCSD(T)": 22.0}, "agreement": "The 5 values agree on its sign. They span 10 kJ/mol, or 41% of ωB97M-V's.", "its_parts_kJ_per_mol": {"ωB97M-V electronic energy": 22.8, "spin–orbit shift": 0.3, "PBE0-D3(BJ) zero-point energy": 7.2, "heating to 298 K": -5.1}, "PBE0-D3(BJ)_entropy_at_298_K_J_per_mol_K": -174, "ωB97M-V_Gibbs_energy_at_1_bar_kJ_per_mol": {"298 K": 77, "500 K": 112, "700 K": 147}, "D3(BJ)_dispersion's_part_of_PBE0's_value_kJ_per_mol": -21.0}, "saddle_in_PBE0-D3(BJ)": {"imaginary_wavenumber_cm⁻¹": 213, "breaking": [{"bond": "S–H", "length_Å": 1.456, "order": 0.7}, {"bond": "Ta–C", "length_Å": 2.335, "order": 0.62}], "forming": [{"bond": "C–H", "length_Å": 1.724, "order": 0.18}, {"bond": "Ta–S", "length_Å": 2.86, "order": 0.28}], "moving_hydrogen's_intrinsic_charge_e": 0.14, "centre's_intrinsic_charge_e": 1.37, "atoms_Å": "Ta 0.000 0.000 0.000; C -0.613 1.516 2.047; C -0.871 1.880 0.596; H -1.524 1.431 2.637; H 0.094 2.180 2.545; H -0.131 0.506 2.167; H -1.911 2.107 0.378; H -0.242 2.706 0.263; C -1.089 -1.690 -2.615; C -0.254 -1.694 -1.348; H -2.143 -1.496 -2.397; H -1.044 -2.649 -3.139; H -0.759 -0.922 -3.315; H 0.817 -1.808 -1.600; H -0.495 -2.591 -0.765; C 3.045 -0.603 -0.063; C 2.031 0.191 0.757; H 2.891 -1.678 0.061; H 4.075 -0.386 0.236; H 2.972 -0.382 -1.131; H 2.160 -0.024 1.820; H 2.226 1.270 0.639; C -0.712 1.784 -2.580; C 0.418 1.070 -1.847; H -1.536 1.109 -2.821; H -1.128 2.591 -1.973; H -0.375 2.226 -3.522; H 1.171 1.812 -1.543; H 0.938 0.386 -2.529; C -2.940 -1.951 0.520; C -2.193 -0.622 0.508; H -2.587 -2.628 -0.259; H -2.831 -2.474 1.474; H -4.010 -1.798 0.361; H -2.408 -0.118 -0.449; H -2.604 0.023 1.288; S 0.223 -2.287 1.703; H -0.939 -1.517 1.282; H 0.328 -1.652 2.880"}}, "rates": {"method": "Transition-state theory for this one path, with no tunnelling or recrossing, for a free precursor molecule in 100 Pa of the co-reactant. It's capped where the step or its reverse would outrun the collisions of hard spheres 5 Å across. Where the two bind by over about 90 kJ/mol, most of the precursor can be held as their complex, and reacts more slowly than this. It's the forward rate alone, in the high-pressure limit, so a small molecule at a reactor's pressure can be far slower, and a surface far faster. The rates aren't checked against measurements, and an error of 10 kJ/mol changes one 8-fold at 300 °C. The methods share their entropies, whose error can be tenfold too, and isn't in the spread.", "200 °C": {"log10_of_the_rate_per_s": {"ωB97M-V": -1.9, "PBE0-D3(BJ)": -0.7, "r²SCAN-D4": -0.8, "ωB97M(2)": -1.5, "CCSD(T)": -1.5}, "spread_across_methods_in_powers_of_ten": 1.1, "in_ωB97M-V": {"set_by": "the saddle", "ΔH_kJ_per_mol": 25, "log10_of_the_prefactor_of_exp(−ΔH/RT)_per_s": 0.9}}, "300 °C": {"log10_of_the_rate_per_s": {"ωB97M-V": -1.3, "PBE0-D3(BJ)": -0.3, "r²SCAN-D4": -0.4, "ωB97M(2)": -1.0, "CCSD(T)": -1.0}, "spread_across_methods_in_powers_of_ten": 0.9, "in_ωB97M-V": {"set_by": "the saddle", "ΔH_kJ_per_mol": 26, "log10_of_the_prefactor_of_exp(−ΔH/RT)_per_s": 1.1}}, "400 °C": {"log10_of_the_rate_per_s": {"ωB97M-V": -0.9, "PBE0-D3(BJ)": -0.1, "r²SCAN-D4": -0.1, "ωB97M(2)": -0.6, "CCSD(T)": -0.6}, "spread_across_methods_in_powers_of_ten": 0.8, "in_ωB97M-V": {"set_by": "the saddle", "ΔH_kJ_per_mol": 26, "log10_of_the_prefactor_of_exp(−ΔH/RT)_per_s": 1.2}}}, "species": [{"species": "TaEt5", "name": "pentaethyltantalum", "formula": "C10H25Ta", "spin": "singlet", "starts_relaxed": {"by the learned potential": 40, "by DFT, until clearly higher": 2}, "in_PBE0-D3(BJ)": {"bonds_to_the_centre": [{"ligand": "Et", "count": 5, "distances_Å": {"Ta–C": 2.173}, "bond_order": 0.86, "relaxed_force_constant_N_per_m": 184, "ligand's_intrinsic_charge_e": -0.29}], "angles_degrees": {"C–Ta–C": [81, 82, 84, 101, 106, 110, 125, 134, 143]}, "centre's_charge_e": {"intrinsic": 1.39, "Bader": 2.27}, "dipole_moment_D": 1.92, "highest_filled_level_eV": -6.55, "orbital_gap_eV": 5.48, "zero_point_energy_kJ_per_mol": 844.4, "entropy_at_298_K_J_per_mol_K": 566, "strongest_harmonic_infrared_bands_[cm⁻¹,km/mol]": [[421, 49], [3029, 186], [3078, 84], [3090, 78], [3118, 48]], "atoms_Å": "Ta 0.000 0.000 0.000; C 0.479 0.762 3.103; C 0.451 1.301 1.680; H -0.499 0.384 3.403; H 0.770 1.527 3.829; H 1.185 -0.065 3.209; H -0.340 2.066 1.598; H 1.388 1.827 1.457; C 0.210 -2.042 -1.832; C 0.095 -2.156 -0.318; H -0.630 -2.497 -2.357; H 1.139 -2.452 -2.229; H 0.212 -0.982 -2.184; H 0.967 -2.621 0.138; H -0.787 -2.718 -0.017; C 3.010 -0.732 1.053; C 2.158 -0.228 -0.096; H 2.964 -0.055 1.908; H 4.064 -0.835 0.779; H 2.673 -1.713 1.400; H 2.457 0.802 -0.358; H 2.358 -0.820 -0.999; C -0.968 1.231 -2.942; C -0.529 1.463 -1.506; H -0.172 0.769 -3.531; H -1.834 0.565 -2.997; H -1.245 2.159 -3.450; H -1.315 2.017 -0.962; H 0.343 2.136 -1.481; C -2.530 -0.745 -0.055; C -1.730 -0.481 1.207; H -1.938 -0.572 -0.996; H -2.865 -1.777 -0.153; H -3.379 -0.071 -0.178; H -2.111 0.376 1.762; H -1.665 -1.340 1.871"}}, {"species": "H2S", "name": "hydrogen sulfide", "formula": "H2S", "smiles": "S", "spin": "singlet"}, {"species": "TaEt4(SH)", "name": "tetraethyl(sulfanyl)tantalum", "formula": "C8H21STa", "spin": "singlet", "starts_relaxed": {"by the learned potential": 56, "by DFT, until clearly higher": 3}, "in_PBE0-D3(BJ)": {"bonds_to_the_centre": [{"ligand": "Et", "count": 4, "distances_Å": {"Ta–C": 2.175}, "bond_order": 0.84, "relaxed_force_constant_N_per_m": 191, "ligand's_intrinsic_charge_e": -0.18}, {"ligand": "SH", "count": 1, "distances_Å": {"Ta–S": 2.405}, "bond_order": 0.98, "relaxed_force_constant_N_per_m": 178, "ligand's_intrinsic_charge_e": -0.28}], "angles_degrees": {"C–Ta–C": [83, 84, 107, 110, 125, 141], "C–Ta–S": [78, 85, 101, 134]}, "centre's_charge_e": {"intrinsic": 1.3, "Bader": 2.25}, "dipole_moment_D": 3.5, "highest_filled_level_eV": -6.63, "orbital_gap_eV": 5.03, "zero_point_energy_kJ_per_mol": 701.7, "entropy_at_298_K_J_per_mol_K": 537, "strongest_harmonic_infrared_bands_[cm⁻¹,km/mol]": [[2710, 49], [2969, 48], [3025, 76], [3030, 50], [3085, 100]], "atoms_Å": "Ta 0.000 0.000 0.000; C -1.138 -0.128 2.349; C -1.774 -0.649 1.079; H -0.113 0.318 2.183; H -1.684 0.705 2.792; H -0.954 -0.896 3.099; H -2.691 -0.123 0.825; H -1.951 -1.721 1.081; C 2.104 -0.886 1.325; C 0.924 -1.741 0.913; H 1.996 0.189 0.999; H 2.226 -0.808 2.405; H 3.048 -1.184 0.870; H 0.415 -2.194 1.759; H 1.179 -2.516 0.195; C 0.967 -1.734 -2.584; C 1.254 -0.546 -1.684; H 1.709 -1.843 -3.381; H -0.016 -1.647 -3.050; H 0.967 -2.669 -2.017; H 2.278 -0.615 -1.288; H 1.248 0.387 -2.273; C 1.397 2.590 1.560; C 0.462 2.062 0.486; H 2.435 2.307 1.365; H 1.141 2.200 2.550; H 1.373 3.681 1.632; H -0.557 2.452 0.648; H 0.744 2.468 -0.499; S -1.736 0.286 -1.639; H -1.011 0.686 -2.699"}}, {"species": "C2H6", "name": "ethane", "formula": "C2H6", "smiles": "CC", "spin": "singlet"}], "run_times": ["search over shapes, conformers and spins, with the learned potential OrbMol-v2, 4 runs (3 to 36 atoms): 12 to 469 s each on 4 vCPUs (AMD EPYC, Intel Xeon).", "PBE0-D3(BJ) relaxations and vibrations, in the DFT code, 2 runs (31 to 36 atoms): 553 to 571 s each on 16 vCPUs (AMD EPYC).", "single points in four functionals, with PBE0's charges and bond orders, in the DFT code, 3 runs (31 to 39 atoms): 176 to 283 s each on 16 vCPUs (AMD EPYC).", "PBE0-D3(BJ) relaxations and vibrations, in the DFT code, 2 runs (3 to 8 atoms): 8 to 12 s each on 4 vCPUs (AMD EPYC).", "single points in four functionals, with PBE0's charges and bond orders, in the DFT code, 2 runs (3 to 8 atoms): 10 to 19 s each on 4 vCPUs (AMD EPYC).", "PBE0 single points without and with spin–orbit coupling, in the DFT code, 2 runs (36 to 39 atoms): 14 to 43 s each on 16 vCPUs (AMD EPYC).", "CCSD(T) in a triple-zeta basis, and MP2 in a quadruple-zeta one, in the DFT code, 3 runs (31 to 39 atoms): 64 to 119 s each on one H200.", "PBE0 single points without and with spin–orbit coupling, in the DFT code, 2 runs (3 to 8 atoms): 3 to 5 s each on 4 vCPUs (AMD EPYC).", "CCSD(T) in a triple-zeta basis, and MP2 in a quadruple-zeta one, in the DFT code, 2 runs (3 to 8 atoms): 7 to 8 s each on 4 vCPUs (AMD EPYC).", "PBE0 single points without and with spin–orbit coupling, in the DFT code (31 atoms): 47 s on 8 vCPUs (AMD EPYC).", "search for the saddle point, with the learned potential OrbMol-v2 (39 atoms): 1,156 s on 4 vCPUs (Intel Xeon).", "PBE0-D3(BJ) saddle search and vibrations, in the DFT code (39 atoms): 1,645 s on 16 vCPUs (AMD EPYC)."]}